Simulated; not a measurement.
{"molecule": "AsO2", "what": "The cross section and rate for the ionisation of arsenic dioxide by electrons, with its polarisability, in the gas", "formula": "AsO2", "about": "Each species is calculated as one molecule in vacuum, in its lowest form found. Molecules are chosen to fill series, and some have never been made.", "series": ["The ions of MO2, in the gas"], "method": {"structure": "The lowest form found of the neutral, a doublet, from starts that the learned potential OrbMol-v2 proposed. It was relaxed in ωB97X-D3(BJ), in PySCF.", "cross_section": "The binary-encounter-Bethe (BEB) model of Kim and Rudd (Phys. Rev. A 50, 3954), a formula with no fitted constant, on the binding and kinetic energies of Hartree–Fock orbitals from PySCF 2.15.1. Those are in def2-TZVP. The level with the largest share (45%) of the orbital that ωB97X-D3(BJ)'s ion lacks is moved to ωB97M-V's vertical ionisation energy, as is any that lies above that, and the others keep Hartree–Fock's energies, which are often too deep. The rates depend strongly on those levels, so they're rougher than the peak. It's the total over all the ions that a collision gives, but leaves out excitation followed by autoionisation. Orbitals of like energies are listed together. Atoms beyond Ne have that basis uncontracted, and SBKJC core potentials, after Huo and Kim (Chem. Phys. Lett. 319, 576). Ionisation from those cores is left out.", "on_G₀W₀'s_levels": "The same sum, on ωB97X-D3(BJ)'s orbitals in that basis, with their binding energies from PySCF's G₀W₀ (density-fitted, by analytic continuation), and with no level moved. Each estimates a band of the photoelectron spectrum, without spin–orbit coupling, though beyond about 20 eV a real band often breaks up into satellites. Levels that DFT puts deeper than 40 eV only keep DFT's energies, and are marked so. A level's make-up is Löwdin's, in the free atoms' orbitals. Each spin has levels of its own, which only roughly stand for the ion's multiplets.", "dipole_and_polarisability": "ωB97M-V without its VV10 term, in PySCF, with all electrons in x2c-TZVPPall and diffuse functions. The polarisability is the electronic part alone, from the dipole in small static fields."}, "checks_against_measurements": ["On 13 measured peak cross sections of main-group molecules (etchants, CO2 and halides of Si, Ga, Ge and Sn), BEB on Hartree–Fock's levels is off by a mean of 1.54 Å² (20.6%), and it misses the limits that were set beforehand (20% in values, 50% in their differences, and 85% of those with the right sign). Its mean signed error is -9.8%, and its largest is 3.71 Å². Its differences between related molecules are 38% off, and 10 of the 11 that are clearly not zero have the right sign. On those 13, BEB on G₀W₀'s levels is off by 22.7%, and misses the limits too. On 7 more (alcohols, oxides of nitrogen and C2H2), which are too few to judge, the two are off by 12.5% and 20.6%, or 16.1% and 19.5% with a rough value for SiMe4.", "The rates, and the cross sections away from the peak, aren't checked.", "On 240 measured photoelectron bands up to 20 eV, of 50 small closed-shell molecules with no metal (matched in order), G₀W₀ is off by a mean of 0.24 eV (1.6%) and at most 1.0 eV, which passes the limit of 3% that was set beforehand. On 58 measured first bands of closed shells, many with heavy atoms, G₀W₀ is off by a mean of 0.15 eV (1.3%) and at most 0.5 eV, which passes the limit of 3% that was set beforehand. Radicals' aren't checked.", "On 16 measured polarisabilities (of hydrides, halides, three metallocenes and OsO4), ωB97M-V is off by a mean of 0.31 Å³ (3.6%), which passes the limit of 6% that was set beforehand, as do its trends. It had no case like this one, so this counts as unchecked."], "doubts": ["Some of these results are doubtful; see the notes after them."], "vertical_ionisation_energy_eV": {"ωB97M-V": 11.38, "PBE0-D3(BJ)": 11.34, "r²SCAN-D4": 11.34, "B2GP-PLYP-D3(BJ)": 11.87, "CCSD(T)": 11.45}, "Hartree–Fock_orbitals_[binding_eV,kinetic_eV,electrons]": [[12.0, 44.0, 1], [12.1, 44.6, 1, "moved to the ionisation energy"], [13.1, 49.7, 1], [13.4, 54.8, 1], [14.1, 52.3, 2], [15.9, 50.6, 2], [17.2, 55.5, 2], [18.9, 61.7, 1], [20.5, 46.8, 1], [22.1, 48.7, 1], [34.6, 74.3, 1], [35.5, 71.3, 1], [36.1, 64.0, 1], [39.2, 75.0, 1], [561.0, 794.7, 4]], "BEB_cross_section_Å²": {"12 eV": 0.0247, "15 eV": 0.382, "20 eV": 1.39, "30 eV": 3.15, "50 eV": 4.79, "70 eV": 5.34, "100 eV": 5.42, "200 eV": 4.58, "500 eV": 2.82, "1000 eV": 1.74}, "its_peak": {"eV": 89, "Å²": 5.44}, "BEB_rate_coefficient_for_Maxwellian_electrons_m³_per_s": {"kT = 2 eV": {"value": 5.3e-17, "with_the_methods'_highest_and_lowest_ionisation_energies": [4.8e-17, 5.4e-17]}, "kT = 3 eV": {"value": 5.9e-16, "with_the_methods'_highest_and_lowest_ionisation_energies": [5.5e-16, 5.9e-16]}, "kT = 5 eV": {"value": 4.9e-15, "with_the_methods'_highest_and_lowest_ionisation_energies": [4.7e-15, 4.9e-15]}, "kT = 10 eV": {"value": 3e-14, "with_the_methods'_highest_and_lowest_ionisation_energies": [3e-14, 3.1e-14]}}, "on_G₀W₀'s_levels": {"G₀W₀_levels_[binding_eV,kinetic_eV,electrons,make-up]": [[11.5, 52.7, 1, "62% O 2p, 21% As 4s"], [11.7, 59.7, 1, "94% O 2p"], [12.1, 60.2, 1, "98% O 2p"], [12.5, 63.0, 2, "99% O 2p"], [13.9, 42.8, 2, "66% O 2p, 30% As 4p"], [14.0, 58.6, 1, "81% O 2p"], [14.3, 45.1, 2, "68% O 2p, 29% As 4p"], [15.3, 60.9, 1, "83% O 2p"], [18.3, 46.2, 1, "37% As 4s, 36% O 2p"], [19.1, 44.4, 1, "39% As 4s, 35% O 2p"], [29.3, 75.7, 1, "78% O 2s"], [30.3, 77.4, 1, "79% O 2s"], [30.6, 62.0, 1, "68% O 2s, 23% As 4s"], [31.5, 64.6, 1, "70% O 2s, 21% As 4s"], [524.1, 793.9, 4, "100% O 1s", "DFT's"]], "BEB_cross_section_Å²": {"12 eV": 0.0233, "15 eV": 0.539, "20 eV": 1.89, "30 eV": 3.86, "50 eV": 5.71, "70 eV": 6.26, "100 eV": 6.29, "200 eV": 5.25, "500 eV": 3.2, "1000 eV": 1.97}, "its_peak": {"eV": 86, "Å²": 6.34}, "BEB_rate_coefficient_for_Maxwellian_electrons_m³_per_s": {"kT = 2 eV": 7.3e-17, "kT = 3 eV": 8e-16, "kT = 5 eV": 6.4e-15, "kT = 10 eV": 3.8e-14}, "agreement": "Its first level, at 11.53 eV, is 1% above ωB97M-V's vertical ionisation energy. Its peak is 16% above that on Hartree–Fock's levels, and its rate at kT = 3 eV is 35% above theirs."}, "in_ωB97M-V": {"dipole_moment_D": 2.26, "mean_polarisability_Å³": 5.41}, "atoms_in_ωB97X-D3(BJ)_Å": "As 0.000 0.000 0.000; O -1.524 -0.305 0.465; O 0.910 -0.915 -0.983", "notes_on_the_results": {"doubts": ["In ωB97M-V, AsO2⁺ at the neutral's structure is a mixture of spins (⟨S²⟩ is 0.68, against 0.00 for a pure singlet), and no energy is corrected for that."]}, "run_times": ["ωB97X-D3(BJ) relaxations of a neutral species, with its vibrations, and its single points in four functionals and with spin–orbit coupling, and its ions at that structure, its Hartree–Fock orbitals and its dipole in small fields, in PySCF (3 atoms): 161 s on 4 vCPUs (AMD EPYC).", "ωB97X-D3(BJ) single points of a neutral and its cation, with the neutral's Hartree–Fock orbitals and G0W0 levels, in PySCF (3 atoms): 37 s on 4 vCPUs (AMD EPYC)."]}